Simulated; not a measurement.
{"formula": "ScOF", "space_group": "Pnma", "property": "electric field gradients and quadrupole couplings", "method": {"name": "r²SCAN", "program": "dft", "known_error": "In our tests on 74 crystals, 83 quadrupole couplings of various elements lay typically 10% from the measured ones, and within 25% four times in five, though small ones can be far off."}, "notes": ["The gradients are for atoms at rest. Vzz is the tensor's principal value of largest size. A coupling is the size of eQVzz/h, for the isotope's tabulated quadrupole moment Q (Stone, IAEA, INDC(NDS)-0833, 2021).", "The remaining notes are on the crystal's structure and ground state.", "The gap in r²SCAN is typically 20 to 30% too narrow, by our tests."], "caution": "The crystal's structure or ground state is in some doubt; see the notes after the results.", "values": {"sites": {"Sc": {"Vzz_1e21_V_per_m2": -3.16, "asymmetry": 0.69, "Vzz_axis": "towards a neighbouring O", "isotope": "45Sc", "quadrupole_coupling_size_MHz": 16.8, "highest_NQR_line_MHz": 3.42}, "O": {"Vzz_1e21_V_per_m2": -0.51, "asymmetry": 0.28, "isotope": "17O", "quadrupole_coupling_size_MHz": 0.315, "highest_NQR_line_MHz": 0.093}, "F": {"Vzz_1e21_V_per_m2": -2.37, "asymmetry": 0.11}}}, "structure": {"cell": {"a": 7.25, "b": 3.412, "c": 5.394}, "sites": [["Sc", "4c", 0.1608, 0.25, 0.1336], ["O", "4c", 0.3718, 0.25, 0.4033], ["F", "4c", 0.3889, 0.25, 0.8814]], "relaxed_in": "r²SCAN", "starting_structure": "a calculated one from the Open Quantum Materials Database"}, "ground_state": {"method": "r²SCAN", "program": "dft", "energy_above_hull_meV_per_atom": 38, "magnetic_order": "none"}, "notes_on_the_results": {"notes": ["The remaining notes are on the crystal's structure and ground state.", "The crystal lies 38 meV per atom above another structure of this formula, one from the Materials Project in space group P2_1/c."]}, "run_times": {"this_property": ["r²SCAN single point with electric field gradients (12 atoms, 280 k-points): 18 s on 4 vCPUs (Intel Xeon)."]}}